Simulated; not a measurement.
{"formula": "MnSe5", "space_group": "P2/m", "property": "magnetic ground state among collinear orders", "method": {"name": "r²SCAN+rVV10", "program": "dft", "known_error": "On insulators without a U in our tests, it told rightly whether a magnet has a net moment or is an antiferromagnet in 124 of 135, missed measured ordered moments by 0.4 μB on average, and gave an order to 9 of 22 that really have none. Its competing phases and elements may have used any of our builds. Put on one zero, their energies agreed within 0.13 meV per atom in nine of ten, but about one magnetic run in fifty ended in another state."}, "notes": ["The moments are spins alone, and a site's is that within a sphere whose radius is about 0.4 of its atom's shortest bond.", "A label such as Se2 counts that element's sites, in the structure's order.", "Without a U, the gap in r²SCAN+rVV10 of a compound with moments on an open d shell can be several times too narrow."], "caution": "Some of these results are doubtful; see the notes after them.", "structure": {"cell": {"a": 6.347, "b": 3.623, "c": 5.902, "beta": 91}, "sites": [["Mn", "1a", 0, 0, 0], ["Se", "1e", 0.5, 0.5, 0], ["Se", "2m", 0.3161, 0, 0.252], ["Se", "2n", 0.1472, 0.5, 0.7596]], "relaxed_in": "r²SCAN+rVV10", "starting_structure": "a calculated one from the Alexandria database"}, "values": {"magnetic_order": "antiferromagnetic", "kind_of_order_is_decided_in_this_method": true, "net_moment_μB_per_formula_unit": 0.0, "site_moments_μB": {"Mn": [3.12, -3.12], "Se2": [0.08, -0.08], "Se3": [0.12, -0.12]}, "list_of_orders": [{"order": "the ground state's order (spins opposed in none of the Mn–Mn pairs at 3.63 Å, none at 5.94 Å and all at 6.30 Å)", "energy_meV_per_magnetic_atom": -19.2}, {"order": "spins opposed in none of the Mn–Mn pairs at 3.63 Å, half at 5.94 Å and all at 6.30 Å", "energy_meV_per_magnetic_atom": -16.0}, {"order": "spins opposed in none of the Mn–Mn pairs at 3.63 Å, all at 5.94 Å and all at 6.30 Å", "energy_meV_per_magnetic_atom": -12.7}, {"order": "parallel spins", "energy_meV_per_magnetic_atom": 0}, {"order": "spins opposed in all of the Mn–Mn pairs at 3.63 Å, all at 5.94 Å and none at 6.30 Å", "energy_meV_per_magnetic_atom": 17.6}]}, "ground_state": {"method": "r²SCAN+rVV10", "program": "dft", "energy_above_hull_meV_per_atom": 102}, "notes_on_the_results": {"notes": ["By their coarse meshes of k-points, the list's energies can be several meV off.", "Spins are parallel out to 5.90 Å, and opposed in all of the Mn–Mn pairs at 6.35 Å and in none at 6.92 Å. The spins form alternating (100) layers, 6.3 Å apart.", "This is the lowest state found from 14 collinear starts. The list's distances and energies, per Mn, are from rougher runs with fewer k-points, on the structure relaxed from parallel spins. With the two compared states relaxed and with the full k-points, this state lies 23 meV per Mn below parallel spins. The list leaves out further states, from +1.7 up. In the list, the state at 0 is a metal."]}}